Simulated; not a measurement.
{"formula": "GeSiON2", "space_group": "Cm", "property": "infrared spectrum", "method": {"name": "r²SCAN, from the harmonic vibrations at Γ and the Born charges", "program": "dft", "known_error": "In our tests of r²SCAN on 200 measured infrared and Raman lines of 41 crystals, half of the frequencies were within 1.6% and nine in ten within 7%, soft ones worst, but no intensity was compared with a measurement."}, "notes": ["By symmetry, the optical modes are 14A′ + 13A″, seen in both Raman and infrared spectra.", "Only a few kinds of bond are examined in naming a mode's motion, so it may also stretch others.", "The lines are at their harmonic, transverse frequencies. Stability away from Γ wasn't calculated. Intensities are areas, averaged over directions and for a mole of the formula as it's written. A relative one has the largest as 100. Brackets give the direction of the field that is absorbed. Only the main shares of the kinetic energy are given.", "The remaining notes are on the crystal's structure and ground state.", "The gap in r²SCAN is typically 20 to 30% too narrow, by our tests."], "structure": {"cell": {"a": 5.623, "b": 9.077, "c": 4.987, "beta": 90.49}, "sites": [["Ge", "4b", 0, 0.1781, 0], ["Si", "4b", 0.195, 0.3266, 0.4952], ["O", "2a", 0.1119, 0, 0.9485], ["O", "2a", 0.6585, 0, 0.4212], ["N", "4b", 0.2124, 0.2989, 0.8346], ["N", "4b", 0.4633, 0.2734, 0.354]], "relaxed_in": "r²SCAN", "starting_structure": "a calculated one from the Materials Project"}, "values": {"infrared_active_lines": 27, "strongest_line_cm-1": 831, "its_intensity_km_per_mol": 1129, "total_intensity_km_per_mol": 5092, "highest_polar_longitudinal_frequency_cm-1": 1135, "lines": [{"frequency_cm-1": 156, "symmetry": "A′ (⊥ b)", "relative_intensity": 0, "raman_active": true, "kinetic_energy": "O 58%, N 23%"}, {"frequency_cm-1": 195, "symmetry": "A′ (⊥ b)", "relative_intensity": 1, "raman_active": true, "kinetic_energy": "O 61%, Si 15%"}, {"frequency_cm-1": 210, "symmetry": "A″ (∥ b)", "relative_intensity": 0, "raman_active": true, "kinetic_energy": "Si 37%, Ge 35%, N 16%"}, {"frequency_cm-1": 251, "symmetry": "A′ (⊥ b)", "relative_intensity": 1, "raman_active": true, "kinetic_energy": "O 45%, N 34%, Ge 18%"}, {"frequency_cm-1": 261, "symmetry": "A″ (∥ b)", "relative_intensity": 0, "raman_active": true, "kinetic_energy": "Ge 93%"}, {"frequency_cm-1": 277, "symmetry": "A′ (⊥ b)", "relative_intensity": 7, "raman_active": true, "kinetic_energy": "O 39%, N 30%, Ge 20%"}, {"frequency_cm-1": 281, "symmetry": "A′ (⊥ b)", "relative_intensity": 2, "raman_active": true, "kinetic_energy": "O 42%, Ge 35%, N 15%"}, {"frequency_cm-1": 314, "symmetry": "A″ (∥ b)", "relative_intensity": 0, "raman_active": true, "kinetic_energy": "Ge 58%, N 40%"}, {"frequency_cm-1": 356, "symmetry": "A′ (⊥ b)", "relative_intensity": 10, "raman_active": true, "kinetic_energy": "N 47%, O 30%, Ge 22%"}, {"frequency_cm-1": 367, "symmetry": "A″ (∥ b)", "relative_intensity": 3, "raman_active": true, "kinetic_energy": "N 54%, Ge 27%, Si 19%"}, {"frequency_cm-1": 445, "symmetry": "A′ (⊥ b)", "relative_intensity": 8, "raman_active": true, "kinetic_energy": "N 38%, O 33%, Si 25%"}, {"frequency_cm-1": 454, "symmetry": "A″ (∥ b)", "relative_intensity": 17, "raman_active": true, "kinetic_energy": "N 74%, Si 20%"}, {"frequency_cm-1": 499, "symmetry": "A′ (⊥ b)", "relative_intensity": 10, "raman_active": true, "kinetic_energy": "O 52%, Ge 38%"}, {"frequency_cm-1": 500, "symmetry": "A″ (∥ b)", "relative_intensity": 4, "raman_active": true, "kinetic_energy": "Si 64%, N 21%"}, {"frequency_cm-1": 576, "symmetry": "A′ (⊥ b)", "relative_intensity": 0, "raman_active": true, "kinetic_energy": "Si 44%, Ge 28%, N 21%"}, {"frequency_cm-1": 587, "symmetry": "A″ (∥ b)", "relative_intensity": 2, "raman_active": true, "kinetic_energy": "Si 80%, N 16%"}, {"frequency_cm-1": 697, "symmetry": "A′ (⊥ b)", "relative_intensity": 0, "raman_active": true, "kinetic_energy": "Si 83%"}, {"frequency_cm-1": 793, "symmetry": "A″ (∥ b)", "relative_intensity": 40, "raman_active": true, "kinetic_energy": "N 60%, O 21%"}, {"frequency_cm-1": 804, "symmetry": "A′ (⊥ b)", "relative_intensity": 61, "raman_active": true, "kinetic_energy": "N 86%"}, {"frequency_cm-1": 831, "symmetry": "A′ (⊥ b)", "relative_intensity": 100, "raman_active": true, "kinetic_energy": "N 76%, Si 21%"}, {"frequency_cm-1": 852, "symmetry": "A″ (∥ b)", "relative_intensity": 14, "raman_active": true, "kinetic_energy": "N 58%, O 34%"}, {"frequency_cm-1": 904, "symmetry": "A″ (∥ b)", "relative_intensity": 12, "raman_active": true, "kinetic_energy": "N 83%", "motion": "stretches Si–N"}, {"frequency_cm-1": 922, "symmetry": "A″ (∥ b)", "relative_intensity": 3, "raman_active": true, "kinetic_energy": "N 63%, O 29%"}, {"frequency_cm-1": 926, "symmetry": "A′ (⊥ b)", "relative_intensity": 63, "raman_active": true, "kinetic_energy": "N 78%, Si 21%", "motion": "stretches Si–N"}, {"frequency_cm-1": 957, "symmetry": "A′ (⊥ b)", "relative_intensity": 39, "raman_active": true, "kinetic_energy": "N 84%, Si 15%", "motion": "stretches Si–N"}, {"frequency_cm-1": 972, "symmetry": "A″ (∥ b)", "relative_intensity": 28, "raman_active": true, "kinetic_energy": "N 68%, Si 17%, O 15%", "motion": "stretches Si–N"}, {"frequency_cm-1": 1064, "symmetry": "A″ (∥ b)", "relative_intensity": 22, "raman_active": true, "kinetic_energy": "O 66%, N 23%", "motion": "stretches Si–O"}]}, "ground_state": {"method": "r²SCAN", "program": "dft", "energy_above_hull_meV_per_atom": 51, "magnetic_order": "none"}, "notes_on_the_results": {"notes": ["The Born charges, as means over directions and each element's atoms, are 3.32 for Ge, 3.37 for Si, −1.99 for O and −2.35 for N. A line's dipole needn't follow from the mean Born charges, since their principal values run from −3.56 to −1.19 for O and from −2.98 to −1.30 for N."]}, "run_times": {"this_property": ["r²SCAN DFPT Γ-point phonons, permittivity and Born charges with their ground state (10 atoms, 72 k-points, further k-points of its own for the field's response): 46 s on 4 vCPUs (Intel Xeon 6975P-C)."]}}